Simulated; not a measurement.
{"formula": "MgZn7Se8", "space_group": "F-43m", "property": "a dopant's or impurity's charge states, levels and formation energy", "of": {"defect": "Ti on Mg's site"}, "series": ["Guests on Mg's site in MgZn7Se8 (F-43m)", "Ti on Mg's site in different crystals"], "results": {"r²SCAN": {"method": {"name": "r²SCAN supercell at one k-point, searched from several starting structures in PBEsol, corrected for its size, and set against HSE06's band edges, with the energies of the states that are stable or nearly so from a larger supercell of 128 atoms", "program": "VASP 6.6.1 for the supercells and the alignment of the band edges, and our DFT code for the host's permittivities, gap in HSE06 and competing phases, with our own scripts for the search, the relaxations and the size correction", "known_error": "As it's run here, against 45 measured levels of 3d metals on a site (19 in Si or Ge), this method was 0.21 eV off on average, or 17% of the gap (101% at worst), and mostly too high, where guessing mid-gap is 24% off. Any that it didn't find in the gap (8) count as at its edge. That missed our pass mark, since it often mistook the change from one guest to another. As it's run here, 30 levels of 3d metals were 0.19 eV from measured ones on average, or 22% of their mean depth, and mostly too high. Any that it didn't find in the gap (1) count as at its edge. The tests of the method as it's run here weren't blind: the calculation, and our rules for which values count, were refined after results on those cases had been seen, though nothing was fitted to them. With earlier builds and no larger supercell, a blind test passed our mark on 28 levels of Ti to Cu, nearly all in tetrahedral semiconductors, whose depths were 0.18 eV from measured ones on average (21% of the mean depth), though both in gaps of over 3.5 eV were 0.8 eV too high. Formation energies were checked only for 8 interstitial 3d metals in Si, and were 0.43 eV (16%) from measured ones on average, and mostly too low.", "formation_energies": "They are VASP's, all lowered by 0.06 eV, which is our DFT code's difference from it on single points at a charge of +1, each with its own elements. That is because VASP's PAW files here are lighter."}, "values": {"host_band_gap_in_HSE06_eV": 2.5, "stable_charges": [2, 1, 0], "further_charges_may_be_stable": true, "transition_levels": [{"charges": "+2/+1", "above_valence_band_eV": 0.79, "below_conduction_band_eV": 1.7}, {"charges": "+1/0", "above_valence_band_eV": 1.64, "below_conduction_band_eV": 0.86}], "formation_energy_with_fermi_level_at_valence_band_top_eV": {"+2": -1.45, "+1": -0.65, "0": 0.99}, "formation_energy_with_fermi_level_in_mid_gap_eV": 0.59, "growth_for_these_energies": {"favours_the_defect": "most", "chemical_potentials_from_elements_at_0_K_eV": {"Ti": -0.95, "Mg": -1.26}, "in_equilibrium_with": ["the phases into which the crystal would decompose, in its place", "solid TiZn₁₆ from the Materials Project", "solid ZnSe from the Materials Project", "solid Ti₃Se₄ from the Materials Project", "solid MgSe from the Materials Project"]}, "unpaired_electrons": {"+2": 0, "+1": 1, "0": 2}, "capture_of_a_carrier": {"charge_before": 0, "captures": "hole", "zero_phonon_line_eV": 1.64, "relaxation_energy_eV": 0.27, "mean_phonon_energy_meV": 25, "huang_rhys_factor": 11.0, "classical_barrier_to_nonradiative_capture_eV": 1.71, "emission_peak_if_radiative_eV": 1.37, "emission_width_at_300_K_eV": 0.29}}, "bader_charges": {"method": "Bader's partition of r²SCAN's density in our DFT code, on VASP's structures and spins, in units of e. They are usually much smaller than formal charges.", "by_the_cell's_charge": {"+2": {"guest": 1.73, "atom_that_it_replaces": 1.64, "nearest_neighbours": [{"element": "Se", "count": 4, "mean_charge": -0.87, "in_the_perfect_crystal": -1.04}]}, "+1": {"guest": 1.6, "atom_that_it_replaces": 1.64, "nearest_neighbours": [{"element": "Se", "count": 4, "mean_charge": -0.93, "in_the_perfect_crystal": -1.04}]}, "0": {"guest": 1.35, "atom_that_it_replaces": 1.64, "nearest_neighbours": [{"element": "Se", "count": 4, "mean_charge": -0.96, "in_the_perfect_crystal": -1.04}]}}}, "second_code": {"method": "Our DFT code repeated the stable states in r²SCAN as single points on VASP's structures and spins, with its own PAW files and its own energies of the elements. It then searched each for a lower electronic state, with the spin free and the atoms held. The structures, the band edges, any change in a larger supercell and any hydrogen-like estimate are taken from the first calculation, so those aren't checked.", "levels_above_valence_band": {"(+2/+1)": {"VASP_eV": 0.79, "dft_eV": 0.76, "difference_as_percent_of_the_gap": -1.4}, "(+1/0)": {"VASP_eV": 1.64, "dft_eV": 1.63, "difference_as_percent_of_the_gap": -0.2}}, "formation_energy_from_the_elements_in_mid_gap": {"VASP_eV": 0.96, "dft_eV": 0.9, "difference_as_percent": -6.6}, "search_by_charge": {"+2": "It found no state more than 0.05 eV lower.", "+1": "It found no state more than 0.05 eV lower.", "0": "It found no state more than 0.05 eV lower."}}, "g0w0": {"method": "Our DFT code ran G₀W₀ from r²SCAN, without spin–orbit coupling, on the host's own cell, with a k-mesh of 2×2×2, and on the defect's closed shells, with the supercell's 64 sites and one k-point. A closed shell's quasiparticle gives the level with the atoms held, and our own code corrects that for the cell's size, taking its charge as a point. VASP's energy of the relaxation that follows is added where an electron leaves, and subtracted where one arrives. A level that takes several electrons at once is the mean of its steps. These levels weren't converged in the cell's size or checked against measurements, and a d or f level can depend strongly on the functional from which G₀W₀ starts.", "host's_gap_eV": 2.88, "levels": {"(+2/+1)": {"r²SCAN's_level_as_percent_of_HSE06's_gap": 32, "G₀W₀'s_level_above_its_valence_band_eV": 1.06, "as_percent_of_its_gap": 37, "steps": [{"from_charge": 2, "to_charge": 1, "G₀W₀'s_level_with_the_atoms_held_eV": 1.4, "r²SCAN's_relaxation_energy_eV": 0.26, "change_in_a_larger_supercell_eV": -0.07}]}}}}, "HSE06": {"method": {"name": "HSE06 supercell at one k-point, with the atoms relaxed from where r²SCAN left them after a search in PBEsol, and corrected for its size, with r²SCAN's changes of energy in a larger supercell of 128 atoms", "program": "Our DFT code, after the semilocal runs in VASP 6.6.1, with our own scripts for the search, the relaxations and the size correction", "known_error": "As it's run here, against 45 measured levels of 3d metals on a site (19 in Si or Ge), this method was 0.18 eV off on average, or 16% of the gap (101% at worst), where guessing mid-gap is 24% off. Any that it didn't find in the gap (7) count as at its edge. That missed our pass mark, since it often mistook the change from one guest to another. As it's run here, 30 levels of 3d metals were 0.18 eV from measured ones on average, or 21% of their mean depth. Any that it didn't find in the gap (5) count as at its edge. The tests of the method as it's run here weren't blind: the calculation, and our rules for which values count, were refined after results on those cases had been seen, though nothing was fitted to them."}, "values": {"host_band_gap_eV": 2.5, "stable_charges": [2, 1, 0], "further_charges_may_be_stable": true, "transition_levels": [{"charges": "+2/+1", "above_valence_band_eV": 0.39, "below_conduction_band_eV": 2.11}, {"charges": "+1/0", "above_valence_band_eV": 1.52, "below_conduction_band_eV": 0.98}]}}, "DD-RSH-CAM": {"method": {"name": "DD-RSH-CAM supercell at one k-point, with the atoms relaxed from where r²SCAN left them after a search in PBEsol, and corrected for its size, with r²SCAN's changes of energy in a larger supercell of 128 atoms", "program": "Our DFT code, after the semilocal runs in VASP 6.6.1, with our own scripts for the search, the relaxations and the size correction", "known_error": "As it's run here, against 42 measured levels of 3d metals on a site (19 in Si or Ge), this method was 0.23 eV off on average, or 19% of the gap (89% at worst), where guessing mid-gap is 24% off. Any that it didn't find in the gap (7) count as at its edge. That missed our pass mark, since it often mistook the change from one guest to another. It gave no value for 3 more. As it's run here, 27 levels of 3d metals were 0.44 eV from measured ones on average, or 51% of their mean depth. We count that as a miss. Any that it didn't find in the gap (7) count as at its edge. It gave no value for 3 more, which may be the harder ones. The tests of the method as it's run here weren't blind: the calculation, and our rules for which values count, were refined after results on those cases had been seen, though nothing was fitted to them."}, "values": {"host_band_gap_eV": 3.2, "stable_charges": [2, 1, 0], "further_charges_may_be_stable": true, "transition_levels": [{"charges": "+2/+1", "above_valence_band_eV": 0.37, "below_conduction_band_eV": 2.83}, {"charges": "+1/0", "above_valence_band_eV": 1.71, "below_conduction_band_eV": 1.5}]}}}, "formation_energy_from_the_elements_in_mid_gap": {"about": "The guest comes from its element at 0 K, and any atom that it replaces returns to its own, so no compound limits their chemical potentials. The Fermi level is in the middle of HSE06's gap, and each method has its own lowest charge there. The elements have r²SCAN's structures and magnetic orders in each method, but for weak moments and moves worth under 0.05 eV, and any change that r²SCAN found in a larger supercell is added in each. Unless it's noted otherwise, the r²SCAN and rev-vdW-DF2 values are VASP's, shifted by our DFT code's difference from it on single points in r²SCAN. The HSE06 value comes from the same code and supercells as its levels, with no dispersion forces. The rev-vdW-DF2 value comes from single points in VASP on r²SCAN's structures and spins, at each charge within 0.5 eV of the lowest in r²SCAN. HSE06's and rev-vdW-DF2's formation energies haven't been checked against measurements. HSE06's value rests on elemental Ti, and a hybrid is poorly suited to a metal with partly filled d bands.", "r²SCAN": {"program": "VASP, shifted towards our DFT code", "charge": 1, "energy_eV": 0.9}, "HSE06": {"program": "our DFT code", "charge": 1, "energy_eV": 0.54, "by_charge_with_fermi_level_at_valence_band_top_eV": {"+2": -1.1, "+1": -0.71, "0": 0.81}}, "rev-vdW-DF2": {"program": "VASP, shifted towards our DFT code", "charge": 1, "energy_eV": 1.14}, "agreement": {"on_the_sign": "they agree", "spread_eV": 0.6, "spread_as_percent_of_the_mean_size": 70}}, "explaining_quantities": {"about": "These are for the first supercell, and the charges that came out stable, except those whose energy is only an estimate. Each functional relaxes from the last one's structure, and stops once it's predicted to gain under 8 meV more (16 in r²SCAN, after its first step), so distances may be a few hundredths of an Å off its own minimum, or still the last one's. One k-point can split bonds that should be equal, by as much as 6% for a soft centre in a narrow gap, and so a splitting of that size doesn't show a real distortion. A guest's move off its site may be false too. Orbitals are Kohn–Sham ones at the supercell's one k-point, which misses the band edges, and count from that functional's own valence-band top with no correction for the cell's charge, so they aren't transition levels. The nearest atoms needn't all be bonded.", "host_band_edges_on_r²SCAN's_structure_with_the_mean_potentials_aligned": {"r²SCAN": {"valence_band_top_eV": 0.0, "conduction_band_bottom_eV": 1.95}, "HSE06": {"valence_band_top_eV": -0.34, "conduction_band_bottom_eV": 2.16}}, "host_static_permittivity_in_r²SCAN_principal_values": [9.2, 9.2, 9.2], "r²SCAN": {"moments_and_shares": "within VASP's atomic spheres", "nearest_atoms_of_the_replaced_atom_Å": {"Se": [2.52, 2.52, 2.52, 2.52]}, "by_charge": {"+2": {"nearest_atoms_Å": {"Se": [2.43, 2.43, 2.44, 2.44]}, "guest_off_its_site_Å": 0.02, "largest_move_of_a_host_atom_Å": 0.12, "the_cell's_moment_μB": 0, "highest_filled_orbital": {"eV": -0.24, "percent_on_the_guest": 2}, "lowest_empty_orbital": {"eV": 1.18, "percent_on_the_guest": 84}}, "+1": {"nearest_atoms_Å": {"Se": [2.51, 2.51, 2.51, 2.51]}, "guest_off_its_site_Å": 0.03, "largest_move_of_a_host_atom_Å": 0.07, "the_cell's_moment_μB": 1, "moment_on_the_guest_μB": 0.92, "highest_filled_orbital": {"eV": 0.78, "percent_on_the_guest": 84}, "lowest_empty_orbital": {"eV": 1.38, "percent_on_the_guest": 86}}, "0": {"nearest_atoms_Å": {"Se": [2.55, 2.55, 2.55, 2.55]}, "guest_off_its_site_Å": 0.01, "largest_move_of_a_host_atom_Å": 0.03, "the_cell's_moment_μB": 2, "moment_on_the_guest_μB": 1.59, "highest_filled_orbital": {"eV": 1.7, "percent_on_the_guest": 87}, "lowest_empty_orbital": {"eV": 2.76, "percent_on_the_guest": 4}}}}, "HSE06": {"moments_and_shares": "Hirshfeld's and Voronoi's, in our DFT code", "nearest_atoms_of_the_replaced_atom_Å": {"Se": [2.52, 2.52, 2.52, 2.52]}, "by_charge": {"+2": {"nearest_atoms_Å": {"Se": [2.4, 2.41, 2.41, 2.41]}, "guest_off_its_site_Å": 0.02, "largest_move_of_a_host_atom_Å": 0.15, "the_cell's_moment_μB": 0, "highest_filled_orbital": {"eV": -0.27, "percent_on_the_guest": 1}, "lowest_empty_orbital": {"eV": 1.89, "percent_on_the_guest": 70}}, "+1": {"nearest_atoms_Å": {"Se": [2.48, 2.48, 2.48, 2.49]}, "guest_off_its_site_Å": 0.02, "largest_move_of_a_host_atom_Å": 0.07, "the_cell's_moment_μB": 1, "moment_on_the_guest_μB": 0.93, "highest_filled_orbital": {"eV": 0.06, "percent_on_the_guest": 54}, "lowest_empty_orbital": {"eV": 2.33, "percent_on_the_guest": 74}}, "0": {"no_atom_moved_in_this_functional": true, "nearest_atoms_Å": {"Se": [2.55, 2.55, 2.55, 2.55]}, "guest_off_its_site_Å": 0.01, "largest_move_of_a_host_atom_Å": 0.03, "the_cell's_moment_μB": 2, "moment_on_the_guest_μB": 1.71, "highest_filled_orbital": {"eV": 1.27, "percent_on_the_guest": 76}, "lowest_empty_orbital": {"eV": 3.35, "percent_on_the_guest": 1}}}}, "DD-RSH-CAM": {"moments_and_shares": "Hirshfeld's and Voronoi's, in our DFT code", "nearest_atoms_of_the_replaced_atom_Å": {"Se": [2.51, 2.51, 2.51, 2.51]}, "by_charge": {"+2": {"nearest_atoms_Å": {"Se": [2.39, 2.4, 2.4, 2.4]}, "guest_off_its_site_Å": 0.02, "largest_move_of_a_host_atom_Å": 0.13, "the_cell's_moment_μB": 0, "highest_filled_orbital": {"eV": -0.27, "percent_on_the_guest": 1}, "lowest_empty_orbital": {"eV": 2.62, "percent_on_the_guest": 68}}, "+1": {"nearest_atoms_Å": {"Se": [2.48, 2.48, 2.48, 2.49]}, "guest_off_its_site_Å": 0.02, "largest_move_of_a_host_atom_Å": 0.06, "the_cell's_moment_μB": 1, "moment_on_the_guest_μB": 0.94, "highest_filled_orbital": {"eV": -0.22, "percent_on_the_guest": 1}, "lowest_empty_orbital": {"eV": 3.13, "percent_on_the_guest": 70}}, "0": {"nearest_atoms_Å": {"Se": [2.58, 2.58, 2.58, 2.58]}, "guest_off_its_site_Å": 0.01, "largest_move_of_a_host_atom_Å": 0.07, "the_cell's_moment_μB": 2, "moment_on_the_guest_μB": 1.77, "highest_filled_orbital": {"eV": 0.67, "percent_on_the_guest": 73}, "lowest_empty_orbital": {"eV": 4.04, "percent_on_the_guest": 1}}}}}, "structure": {"host": {"relaxed_in": "r²SCAN", "relaxed_by": "our DFT code", "cell": {"a": 11.404}, "sites": [["Mg", "4a", 0, 0, 0], ["Zn", "4b", 0.5, 0.5, 0.5], ["Zn", "24g", 0.0001, 0.25, 0.25], ["Se", "16e", 0.128, 0.128, 0.128], ["Se", "16e", 0.6251, 0.6251, 0.6251]], "starting_structure": "an ordered model of a disordered alloy, made by putting other elements into a structure from the Materials Project or the Crystallography Open Database and relaxing it with the learned potential PET-OMat"}, "defect_in_r²SCAN": {"supercell_vectors_Å": [[0.0, 11.404, 0.0], [-11.404, 0.0, 0.0], [0.0, 0.0, 11.404]], "the_16_nearest_atoms_from_the_guest_by_charge_Å": {"+2": [["Se", -1.4, -1.4, 1.4], ["Se", -1.42, 1.4, -1.39], ["Se", 1.4, -1.43, -1.39], ["Se", 1.4, 1.4, 1.43], ["Zn", 2.88, 0.05, -2.88], ["Zn", 0.05, 2.88, -2.88], ["Zn", 2.88, 2.88, -0.05], ["Zn", -2.91, -0.09, -2.88], ["Zn", -0.09, -2.91, -2.88], ["Zn", -2.91, 2.88, 0.09], ["Zn", 2.88, -2.91, 0.09], ["Zn", -0.08, 2.88, 2.92], ["Zn", 2.88, -0.09, 2.92], ["Zn", -2.91, -2.91, -0.06], ["Zn", -2.91, 0.06, 2.91], ["Zn", 0.06, -2.91, 2.91]], "+1": [["Se", 1.42, 1.42, 1.5], ["Se", 1.42, -1.46, -1.46], ["Se", -1.46, 1.43, -1.46], ["Se", -1.44, -1.44, 1.48], ["Zn", 2.85, 2.85, -0.01], ["Zn", 2.86, 0.02, -2.87], ["Zn", 0.02, 2.86, -2.87], ["Zn", 2.85, -2.89, 0.05], ["Zn", -2.89, 2.85, 0.05], ["Zn", 2.86, -0.06, 2.9], ["Zn", -2.88, -2.88, -0.02], ["Zn", -2.9, -0.06, -2.86], ["Zn", -0.06, 2.86, 2.9], ["Zn", -0.06, -2.91, -2.86], ["Zn", -2.9, 0.02, 2.89], ["Zn", 0.02, -2.9, 2.89]], "0": [["Se", 1.47, 1.47, 1.48], ["Se", 1.47, -1.48, -1.47], ["Se", -1.48, 1.46, -1.47], ["Se", -1.47, -1.47, 1.47], ["Zn", 2.86, 2.85, 0.01], ["Zn", -0.01, 2.85, -2.86], ["Zn", 2.86, -0.01, -2.86], ["Zn", 2.85, -0.01, 2.87], ["Zn", -0.01, 2.85, 2.87], ["Zn", -2.87, -0.01, -2.85], ["Zn", -2.87, 2.85, 0.0], ["Zn", -0.01, -2.87, -2.85], ["Zn", 2.85, -2.87, 0.0], ["Zn", -0.01, -2.87, 2.86], ["Zn", -2.86, -2.87, 0.0], ["Zn", -2.87, -0.01, 2.87]]}}}, "notes": {"on all the methods": ["Charges from +2 to 0 were calculated, in a supercell of 64 atoms whose images lie 11.4 Å apart. There, at one mean-value k-point, away from Γ, VASP relaxed 22 defect structures with PBEsol, and then, with r²SCAN, the best at each charge that the defect held. A relaxation stops, often at its first step in the second functional, once it is predicted to gain under 4 meV more in the first or 8 meV in the second (16 after its first step), and that gain is counted. One that runs out of steps may have up to 50 meV left. The size correction (after Kumagai and Oba) uses a static permittivity of 9.2. Of the structures in PBEsol, 12 began from random distortions, at charges of +2, +1 and 0. Where PBEsol left other forms near the best there, the lowest few were relaxed in r²SCAN too. That stage found no clearly lower state that is counted.", "Only the nearest neighbours are listed, so longer bonds may be left out.", "Every value leaves out spin–orbit coupling, which in r²SCAN narrows the host's gap by 0.12 eV (6%).", "The host was relaxed with its symmetry kept. On a coarser k-mesh that both codes took, VASP's gap with the supercell's PAW files differs from our DFT code's in HSE06 by −0.019 eV (−0.7%), and in DD-RSH-CAM by −0.023 eV (−0.7%).", "DD-RSH-CAM's share of exact exchange comes from the electronic permittivity in r²SCAN, and wasn't made self-consistent. Fitted to the screening in the random-phase approximation on r²SCAN's bands, its inverse range is 1.22 Å⁻¹.", "The search can still miss a lower structure. In 91 settled defects of a random sample, twelve further random starting structures at each charge that they held lowered the least energy at some Fermi level by over 0.1 eV in 11, in r²SCAN's first supercell. The median of those falls was 0.4 eV (17% of the gap), and the largest 1.9 eV. Counting unstable charges too, 27 of 424 states fell by over 0.1 eV. This record's values include no such further random structures.", "To scale any error here, 0.1 eV is 4% of this crystal's gap in HSE06. The tests and other runs of ours that the methods' notes cite mostly used earlier builds of the programs."], "on r²SCAN": ["Aligned by the mean electrostatic potential, HSE06's valence-band top lies 0.34 eV below r²SCAN's, and its conduction-band bottom 0.20 eV above r²SCAN's, whose gap is 1.95 eV with the supercell's settings. Unless it is said below, a deep level stays put while those edges move, so its depth changes by that edge's shift.", "With r²SCAN, VASP also relaxed the states that are stable or nearly so in a larger supercell, of 128 atoms whose images lie 16.1 Å apart, and corrected them likewise. That changed their energies by +0.10 eV at +2, +0.03 eV at +1 and 0.00 eV at 0. The results include those changes, while the structures and the relaxation that follows a capture are the first cell's. Any other charge takes the change of the nearest one that was repeated. Counting from the valence-band top, the first cell alone gave (+2/+1) at 0.86 eV; (+1/0) at 1.66 eV.", "At a charge of +2, it has 4 Se at 2.43 Å, where Mg had 4 Se at 2.53 Å. At a charge of +1, with one unpaired electron and 89% of the atoms' spin on one Ti, it has 4 Se at 2.51 Å, where Mg had 4 Se at 2.53 Å. At a charge of 0, with two unpaired electrons and 91% of the atoms' spin on one Ti, it has 4 Se at 2.55 Å, where Mg had 4 Se at 2.53 Å.", "These energies put the crystal 8 meV per atom above its competing phases of other formulas, which is within the functional's error, so it is taken as level with them, which narrows the chemical potentials' range or fixes them.", "At a charge of 0 the defect can capture a hole from the valence-band top, which frees 1.64 eV. The atoms then move, by 1.8 amu^½ Å in mass-weighted distance, and give 0.27 eV to phonons, so the emission peaks at 1.37 eV. Of that relaxation, 0.09 eV is the correction for the cell's size, mostly for the ions' polarisation beyond it. The motion and its forces are only those within the cell. By the forces that set off that motion, the phonons' mean energy is 25 meV, and so the Huang–Rhys factor is 11. That makes the band 0.19 eV wide at half its height in the cold, and 0.29 eV at 300 K. The two states' parabolas cross 1.7 eV up, which is the classical barrier to capture without light. Any error in HSE06's gap passes into these energies. Stiff modes rule the phonons' mean energy, so the Huang–Rhys factor is a lower bound. This isn't the light of a transition within Ti's own d or f shells, which wasn't calculated. In our tests of an earlier version of this method in GaN, emission peaks were 0.15 to 0.9 eV too low, or 4 to 26% of its gap.", "Where Ti has a partly filled d or f shell, its levels are less sure, since r²SCAN misplaces such a shell. No run was made at a negative charge, since the search stops where PBEsol shows no level of the defect's own for more electrons, so such a state isn't ruled out.", "With the Fermi level less than 0.72 eV above the valence-band top its energy is below zero, so it would form until it had pushed the Fermi level back.", "HSE06 often makes so wide a gap too narrow, by a few tenths of an eV or, in the widest, by over 2 eV, so levels may lie further from one edge or both than is given, and one just inside the true gap may be missed. The edges' error also passes into the formation energies of charged states, and of those with a shallow or localised carrier.", "The chemical potentials rest on energies at 0 K in r²SCAN, by our DFT code, of the elements, the host and any competing phases, each relaxed within its symmetry and searched for lower magnetic states in small cells. Those phases were picked from lists of known and predicted crystals by earlier calculations and learned potentials' estimates, so one may have been missed. Unmeasured cells that seem to be only the host with a little of the guest weren't counted."], "on HSE06": ["Our DFT code then relaxed the perfect cell and three of the defect's structures in HSE06, on the same lattice. The perfect cell's atoms hardly moved. The valence-band top and the gap of 2.50 eV are HSE06's by our DFT code for the crystal's own cell, whose atoms were relaxed likewise, but on a k-mesh and with its symmetry kept. That hardly changed the gap.", "At each structure's end our DFT code searched for a lower electronic state, with the net spin free. The atoms were held in that search, so it can miss a state that is lower only once they have moved. For the states that count it found none more than 0.03 eV lower.", "With r²SCAN, VASP also relaxed the states that are stable or nearly so in a larger supercell, of 128 atoms whose images lie 16.1 Å apart, and corrected them likewise. That changed their energies by +0.10 eV at +2, +0.03 eV at +1 and 0.00 eV at 0. HSE06 wasn't run in that cell, and its energies at those charges are given the same changes. Any other charge takes the change of the nearest one that was repeated.", "No negative state was found to be stable in the gap.", "Counting from the valence-band top, the study from r²SCAN's energies, in the same gap, has (+2/+1) at 0.79 eV; (+1/0) at 1.64 eV.", "At a charge of +2, it has 4 Se at 2.40 Å, where Mg had 4 Se at 2.53 Å. At a charge of +1, with one unpaired electron and 92% of the atoms' spin on one Ti, it has 4 Se at 2.48 Å, where Mg had 4 Se at 2.53 Å. At a charge of 0, with two unpaired electrons and 85% of the atoms' spin on one Ti, it has 4 Se at 2.55 Å, where Mg had 4 Se at 2.53 Å.", "The defect's own relaxation in HSE06 gained 0.03 eV at +2, 0.02 eV at +1 and 0.00 eV at 0.", "Of that relaxation, 0.09 eV is the correction for the cell's size, mostly for the ions' polarisation beyond it. The motion and its forces are only those within the cell. By the forces that set off that motion, the phonons' mean energy is 25 meV, and so the Huang–Rhys factor is 11. That makes the band 0.19 eV wide at half its height in the cold, and 0.29 eV at 300 K. The two states' parabolas cross 1.4 eV up, which is the classical barrier to capture without light. Any error in HSE06's gap passes into these energies. Stiff modes rule the phonons' mean energy, so the Huang–Rhys factor is a lower bound. This isn't the light of a transition within Ti's own d or f shells, which wasn't calculated. This hybrid's light, as it's calculated here, wasn't checked against measurement.", "Where Ti has a partly filled d or f shell, its levels are less sure, since its starting structures and spins come from semilocal functionals, and a hybrid too can misplace such a shell. No run was made at a negative charge, since the search stops where PBEsol shows no level of the defect's own for more electrons, so such a state isn't ruled out.", "HSE06 often makes so wide a gap too narrow, by a few tenths of an eV or, in the widest, by over 2 eV, so levels may lie further from one edge or both than is given, and one just inside the true gap may be missed."], "on DD-RSH-CAM": ["Our DFT code then relaxed the perfect cell and three of the defect's structures in DD-RSH-CAM, on the same lattice. The perfect cell's atoms moved by up to 0.01 Å, which gained 0.02 eV, and the defect's structures were given the same moves beforehand. The valence-band top and the gap of 3.20 eV are DD-RSH-CAM's by our DFT code for the crystal's own cell, whose atoms were relaxed likewise, but on a k-mesh and with its symmetry kept. That hardly changed the gap. DD-RSH-CAM's share of exact exchange falls from 100% at short range to 16% at long range, which is the inverse of the crystal's electronic permittivity, and is half way between at 0.4 Å.", "At each structure's end our DFT code searched for a lower electronic state, with the net spin free. The atoms were held in that search, so it can miss a state that is lower only once they have moved. For the states that count it found none more than 0.03 eV lower.", "With r²SCAN, VASP also relaxed the states that are stable or nearly so in a larger supercell, of 128 atoms whose images lie 16.1 Å apart, and corrected them likewise. That changed their energies by +0.10 eV at +2, +0.03 eV at +1 and 0.00 eV at 0. DD-RSH-CAM wasn't run in that cell, and its energies at those charges are given the same changes. Any other charge takes the change of the nearest one that was repeated.", "No negative state was found to be stable in the gap.", "Counting from the valence-band top, the study from r²SCAN's energies, in HSE06's gap of 2.5 eV, has (+2/+1) at 0.79 eV; (+1/0) at 1.64 eV. That puts (+2/+1) 1.70 eV and (+1/0) 0.86 eV below HSE06's conduction-band bottom.", "At a charge of +2, it has 4 Se at 2.40 Å, where Mg had 4 Se at 2.52 Å. At a charge of +1, with one unpaired electron and 93% of the atoms' spin on one Ti, it has 4 Se at 2.48 Å, where Mg had 4 Se at 2.52 Å. At a charge of 0, with two unpaired electrons and 88% of the atoms' spin on one Ti, it has 4 Se at 2.58 Å, where Mg had 4 Se at 2.52 Å.", "The defect's own relaxation in DD-RSH-CAM gained 0.03 eV at +2, 0.01 eV at +1 and 0.01 eV at 0.", "The atoms then move, by 2.1 amu^½ Å in mass-weighted distance, and give 0.41 eV to phonons, so the emission peaks at 1.30 eV. Of that relaxation, 0.10 eV is the correction for the cell's size, mostly for the ions' polarisation beyond it. The motion and its forces are only those within the cell. By the forces that set off that motion, the phonons' mean energy is 26 meV, and so the Huang–Rhys factor is 16. That makes the band 0.24 eV wide at half its height in the cold, and 0.36 eV at 300 K. The two states' parabolas cross 1.0 eV up, which is the classical barrier to capture without light. Any error in DD-RSH-CAM's gap passes into these energies. Stiff modes rule the phonons' mean energy, so the Huang–Rhys factor is a lower bound. This isn't the light of a transition within Ti's own d or f shells, which wasn't calculated. This hybrid's light, as it's calculated here, wasn't checked against measurement.", "Where Ti has a partly filled d or f shell, its levels are less sure, since its starting structures and spins come from semilocal functionals, and a hybrid too can misplace such a shell. No run was made at a negative charge, since the search stops where PBEsol shows no level of the defect's own for more electrons, so such a state isn't ruled out."]}, "run_times": ["HSE06 single point, with a search for lower states, in our DFT code, 2 runs (64 atoms): 278 to 1,938 s each on 8 vCPUs (AMD EPYC, Intel Xeon).", "HSE06 relaxation, with a search for lower states, in our DFT code, 4 runs (64 atoms): 144 to 4,315 s each on 8 vCPUs (Intel Xeon).", "HSE06 band edges of the host in our DFT code, 2 runs (16 atoms): 53 to 92 s each on 16 vCPUs (Intel Xeon).", "HSE06 relaxation of the host's own cell in our DFT code (16 atoms): 105 s on 8 vCPUs (Intel Xeon).", "DD-RSH-CAM single point, with a search for lower states, in our DFT code, 2 runs (64 atoms): 599 to 2,122 s each on 8 vCPUs (Intel Xeon).", "DD-RSH-CAM relaxation, with a search for lower states, in our DFT code, 4 runs (64 atoms): 701 to 3,832 s each on 8 vCPUs (Intel Xeon).", "DD-RSH-CAM band edges of the host in our DFT code, 2 runs (16 atoms): 64 to 142 s each on 16 vCPUs (AMD EPYC, Intel Xeon).", "DD-RSH-CAM relaxation of the host's own cell in our DFT code (16 atoms): 224 s on 8 vCPUs (Intel Xeon).", "HSE06 single point of a reference in our DFT code, 2 runs (2 atoms): 21 to 37 s each on 8 vCPUs (AMD EPYC, Intel Xeon).", "r²SCAN single point, with a search for lower states, in our DFT code, 4 runs (64 atoms): 57 to 495 s each on 8 vCPUs (AMD EPYC, Intel Xeon).", "r²SCAN single point of a reference in our DFT code, 2 runs (2 atoms): 3 to 6 s each on 8 vCPUs (AMD EPYC).", "G₀W₀ of the host in our DFT code (16 atoms): 23 s on 16 vCPUs (AMD EPYC).", "G₀W₀ of a doped supercell in our DFT code (64 atoms): 205 s on 16 vCPUs (AMD EPYC)."]}